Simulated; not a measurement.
{"formula": "Cs2RbPuBr6", "space_group": "P2_1/c", "property": "Bader charges", "method": {"name": "r²SCAN+U (U = 1 eV on Pu), with Bader's analysis of the density", "program": "our DFT code", "known_error": "In our tests on over 100 crystals, our DFT code's and VASP's mean charges of an element differed by 0.01 e in the median, and by about 0.3 e at most, in perchlorates, where our DFT code's match a calculation with all the electrons."}, "notes": ["A Bader charge is not an oxidation state: in a salt it's usually smaller, and in an alloy it also counts how the atoms share the space.", "Our own script averages the atoms' charges, and gives any maximum of the density on a bond between two like atoms of a non-metal or metalloid to those atoms.", "The values leave out spin–orbit coupling.", "The remaining notes are on the crystal's structure and ground state.", "With spin–orbit coupling a gap in r²SCAN+U is usually too narrow, so it needn't be nearer the real one than the gap without.", "r²SCAN+U can choose the wrong magnetic order, or give one to a crystal that really has none."], "caution": "The crystal's structure or ground state is in some doubt; see the notes after the results.", "structure": {"cell": {"a": 8.231, "b": 8.819, "c": 14.587, "beta": 124.96}, "sites": [["Cs", "4e", 0.2757, 0.0729, 0.75], ["Rb", "2a", 0, 0, 0], ["Pu", "2d", 0.5, 0, 0.5], ["Br", "4e", 0.1732, 0.0299, 0.2694], ["Br", "4e", 0.2578, 0.6784, 0.0456], ["Br", "4e", 0.3805, 0.2232, 0.052]], "relaxed_in": "r²SCAN+U (U = 1 eV on Pu)", "starting_structure": "a calculated one from the Alexandria database"}, "values": {"mean_charges_e": {"Cs": 0.87, "Rb": 0.85, "Pu": 1.96, "Br": -0.76}, "mean_basin_volumes_Å3": {"Cs": 42.0, "Rb": 29.1, "Pu": 21.4, "Br": 46.2}}, "ground_state": {"method": "r²SCAN+U", "program": "our DFT code", "energy_above_hull_meV_per_atom": 9, "magnetic_order": "ferromagnetic", "kind_of_order_is_decided_in_this_method": false}, "notes_on_the_results": {"notes": ["The basins leave out 5% of the cell, where the density is under 0.001 electrons per bohr³.", "The remaining notes are on the crystal's structure and ground state.", "The ground state's moments on plutonium are the spins alone, without the orbital moments that spin–orbit coupling brings. The real moments on plutonium, and their order, may be quite different, or they may vanish.", "The magnetic order is undecided, since the lowest states are too close to rank with confidence. The spins lie 8.2 Å or more apart and hardly couple, so they would be paramagnetic at all but the lowest temperatures."]}, "run_times": {"this_property": ["Our DFT code, r²SCAN+U single point with Bader charges (20 atoms, 64 k-points, spin-polarised): 2.5 min on 16 vCPUs (Intel Xeon)."]}}